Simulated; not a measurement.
{"formula": "Pd12Pt3Au", "space_group": "P4/mmm", "property": "electric field gradients and quadrupole couplings", "method": {"name": "r²SCAN", "program": "our DFT code", "known_error": "These runs use our DFT code's usual PAW data, as the ground state did."}, "notes": ["The gradients are for atoms at rest. Vzz is the tensor's principal value of largest size. A coupling is the size of eQVzz/h, for the isotope's tabulated quadrupole moment Q (Stone, IAEA, INDC(NDS)-0833, 2021). A site's number counts its element's sites in the structure's order.", "Spin–orbit coupling is left out, which can move the gradients at and beside Pt and Au. In our tests it moved some heavy elements' by next to nothing, and Bi's in Bi₂Se₃ by over half.", "The gradients are those of the magnetic state, whose order, uneven filling of the orbitals or slight distortion can give a site a gradient or an asymmetry that the structure's symmetry forbids. Where it makes a site's atoms differ, the largest is given. An NQR line leaves out the hyperfine field of that order, which would split it.", "The remaining notes are on the crystal's structure and ground state.", "The magnetic orders were compared without spin–orbit coupling, which is strong on Pt, and can change which is lowest."], "caution": "Some of these results are doubtful; see the notes after them.", "structure": {"cell": {"a": 3.93, "c": 15.7}, "sites": [["Pd", "1a", 0, 0, 0], ["Pd", "1b", 0, 0, 0.5], ["Pd", "2g", 0, 0, 0.2483], ["Pd", "4i", 0, 0.5, 0.1243], ["Pd", "4i", 0, 0.5, 0.3719], ["Pt", "1c", 0.5, 0.5, 0], ["Pt", "2h", 0.5, 0.5, 0.2477], ["Au", "1d", 0.5, 0.5, 0.5]], "relaxed_in": "r²SCAN", "starting_structure": "a calculated one from the Alexandria database"}, "values": {"sites": {"Pd1": {"Vzz_1e21_V_per_m2": -1.39, "asymmetry": 0.0, "isotope": "105Pd", "quadrupole_coupling_size_MHz": 22.3, "highest_NQR_line_MHz": 6.68}, "Pd2": {"Vzz_1e21_V_per_m2": 2.39, "asymmetry": 0.0, "isotope": "105Pd", "quadrupole_coupling_size_MHz": 38.1, "highest_NQR_line_MHz": 11.4}, "Pd3": {"Vzz_1e21_V_per_m2": -1.07, "asymmetry": 0.0, "isotope": "105Pd", "quadrupole_coupling_size_MHz": 17.1, "highest_NQR_line_MHz": 5.14}, "Pd4": {"Vzz_1e21_V_per_m2": -1.54, "asymmetry": 0.15, "isotope": "105Pd", "quadrupole_coupling_size_MHz": 24.6, "highest_NQR_line_MHz": 7.34}, "Pd5": {"Vzz_1e21_V_per_m2": 0.36, "asymmetry": 0.88, "isotope": "105Pd", "quadrupole_coupling_size_MHz": 5.73, "highest_NQR_line_MHz": 1.55}, "Pt1": {"Vzz_1e21_V_per_m2": null}, "Pt2": {"Vzz_1e21_V_per_m2": 0.97, "asymmetry": 0.0}, "Au": {"Vzz_1e21_V_per_m2": 2.28, "asymmetry": 0.0, "Vzz_axis": "along c", "isotope": "197Au", "quadrupole_coupling_size_MHz": 30.2, "highest_NQR_line_MHz": 15.1}}}, "ground_state": {"method": "r²SCAN", "program": "our DFT code", "energy_above_hull_meV_per_atom": 7, "magnetic_order": "ferromagnetic", "kind_of_order_is_decided_in_this_method": false}, "notes_on_the_results": {"notes": ["In 10²¹ V/m², Vzz comes out as −0.05 (asymmetry 0.00) at Pt1. That isn't given as a value, since it changes much with the k-points.", "By Löwdin's projections in our DFT code, Au's d orbitals hold 9.70 electrons, and dxy + dx²−y² − (dxz + dyz)/2 − dz² is +0.01, with z along the axis of Vzz. These counts move charge from anions to cations, so they compare only between sites with like neighbours, and to about 0.03 electron. A positive imbalance makes Vzz more positive, but uneven p orbitals, which aren't counted, often outweigh it.", "The gradient at Pd1, Pd2, Pd3, Pd4, Pd5 and Pt2 is what is left of large parts that cancel. In our repeats of gradients over 0.3 × 10²¹ V/m² that passed our other checks, our DFT code's and VASP's sizes differed by over a quarter at 3 of 36 sites of Pd.", "The gradient at Au is less sure than the known error says. Those of linear gold(I) were 11 to 38% too small, and those of square-planar gold(III) up to 1.9 mm/s off, most of all where the measured one is near zero.", "At Pd1, Pd2, Pd3, Pd4, Pd5 and Pt2, a coarser mesh of k-points may change the gradient by up to a quarter, or by 0.04 × 10²¹ V/m² where it is small.", "We haven't compared a gradient at Pt2 with measurement, so the known error doesn't cover it.", "Where the asymmetry is near 1, Vzz's sign and axis say little.", "The remaining notes are on the crystal's structure and ground state.", "The magnetic order is undecided, since the lowest states are too close to rank with confidence. DFT often gives a metal weak moments that the real one lacks, so this one's may not be real.", "Spin–orbit coupling takes the ground state's largest spin moment from 0.45 to 0.30 μB."]}, "run_times": {"this_property": ["Our DFT code, r²SCAN single point with electric field gradients (16 atoms, 768 k-points, spin-polarised): 2.4 min on 16 vCPUs (Intel Xeon).", "Our DFT code, r²SCAN single point with electric field gradients on a coarser k-mesh as a check (16 atoms, 392 k-points, spin-polarised): 4.5 min on 4 vCPUs (Intel Xeon).", "Our DFT code, r²SCAN single point (16 atoms, 1,152 k-points, spin-polarised): 2.0 min on 16 vCPUs (AMD EPYC).", "Together these used 87 vCPU-minutes."]}}